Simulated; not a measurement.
{"formula": "Sr3In11", "space_group": "Immm", "property": "plasma frequency and Fermi velocity", "method": {"name": "r²SCAN", "program": "The DFT code and BoltzTraP2 26.3.1", "known_error": "In our tests on 28 metals, its plasma frequencies missed the measured ones by 13% in the median and were mostly too high, most of all in the magnets Fe and FeSn, at 1.7 and 2.6 times the measured."}, "notes": ["BoltzTraP2 interpolated the bands from 4780 irreducible k-points. The sums over the Fermi surface are at 300 K, without spin–orbit coupling. The plasma frequency is Drude's, unscreened. All electrons are taken to have one mean free path λ, which isn't calculated. Correlations that make electrons heavier are left out."], "structure": {"cell": {"a": 4.894, "b": 11.352, "c": 14.349}, "sites": [["Sr", "2a", 0, 0, 0], ["Sr", "4i", 0, 0, 0.3138], ["In", "2d", 0.5, 0, 0.5], ["In", "4h", 0, 0.2, 0.5], ["In", "8l", 0, 0.2755, 0.1476], ["In", "8l", 0, 0.374, 0.341]], "relaxed_in": "r²SCAN", "starting_structure": "a calculated one from the Materials Project"}, "values": {"plasma_frequency_eV": 4.26, "rms_fermi_velocity_1e5_m_per_s": 7.39, "resistivity_times_mean_free_path_1e-16_ohm_m2": 21.7, "lowest_plasma_frequency_eV": 3.95, "highest_plasma_frequency_eV": 4.43, "resistivity_times_mean_free_path_along_best_axis_1e-16_ohm_m2": 19.4, "resistivity_times_mean_free_path_along_worst_axis_1e-16_ohm_m2": 24.6}, "ground_state": {"method": "r²SCAN", "program": "dft", "energy_above_hull_meV_per_atom": 7, "magnetic_order": "none"}, "notes_on_the_results": {"notes": ["The plasma frequency is 4.43 eV along a, 4.39 along c and 3.95 along b, with a root mean square of 4.26.", "The resistivity times λ is 19.4 × 10⁻¹⁶ Ω m² along a, 21.7 along c and 24.6 along b, with a harmonic mean of 21.7."]}, "run_times": {"this_property": ["r²SCAN single point with band energies, 13 runs (14 atoms, 135 k-points): from 9 s (bands at 44 k-points) to 1.9 min (bands at 1,642 k-points) on 16 vCPUs (AMD EPYC), summing to 12 min.", "BoltzTraP2, band interpolation and Boltzmann transport, 5 runs (14 atoms): from 3 s (6 bands, 44 irreducible k-points) to 16 s (7 bands, 1,642 irreducible k-points) on 4 vCPUs (Intel Xeon), summing to 37 s.", "BoltzTraP2, band interpolation and Boltzmann transport (14 atoms, 7 bands, 4,780 irreducible k-points): 66 s on 32 vCPUs (AMD EPYC).", "Together these used 3.8 vCPU-hours."]}}